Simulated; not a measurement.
{"formula": "C18H10CuN4O4", "space_group": "P-1", "property": "Bader charges", "method": {"name": "r²SCAN+rVV10, with Bader's analysis of the density", "program": "our DFT code", "known_error": "In our tests on over 100 crystals, our DFT code's and VASP's mean charges of an element differed by 0.01 e in the median, and by about 0.3 e at most, in perchlorates, where our DFT code's match a calculation with all the electrons."}, "notes": ["Sites are numbered by element in the order of the structure's list, and are given only where an element's atoms differ by 0.05 e or more.", "A Bader charge is not an oxidation state: in a salt it's usually smaller, and in an alloy it also counts how the atoms share the space.", "Our own script averages the atoms' charges, and gives any maximum of the density on a bond between two like atoms of a non-metal or metalloid to those atoms.", "The remaining notes are on the crystal's structure and ground state.", "r²SCAN binds monovalent Cu in oxides too weakly against divalent Cu and the metal, by about 0.1 eV for each Cu atom in our test against measurement. So it makes Cu₂O unstable against CuO and Cu, though the real one is stable.", "Without a U, the gap in r²SCAN+rVV10 of a compound with moments on an open d shell can be several times too narrow.", "r²SCAN+rVV10 can choose the wrong magnetic order, or give one to a crystal that really has none."], "caution": "The crystal's structure or ground state is in some doubt; see the notes after the results.", "values": {"mean_charges_e": {"Cu": 1.21, "C": 0.43, "O": -1.24, "N": -1.28, "H": 0.11}, "charges_of_unlike_sites_e": {"C1": 0.54, "C2": 1.69, "C3": -0.03, "C4": 0.56, "C5": 0.58, "C6": 0.58, "C7": 0.01, "C8": 0.55, "C9": 0.55, "C10": 0.56, "C11": 0.0, "C12": -0.02, "C13": -0.01, "C14": 1.7, "C15": -0.02, "C16": 0.56, "C17": -0.01, "C18": -0.05, "N1": -1.31, "N2": -1.26, "N3": -1.27, "N4": -1.3, "H1": 0.08, "H2": 0.1, "H3": 0.15, "H4": 0.11, "H5": 0.09, "H6": 0.11, "H7": 0.08, "H8": 0.13, "H9": 0.13, "H10": 0.15}, "mean_basin_volumes_Å3": {"Cu": 10.2, "C": 9.2, "O": 16.2, "N": 14.4, "H": 6.0}}, "structure": {"cell": {"a": 6.726, "b": 8.203, "c": 13.699, "alpha": 103.65, "beta": 95.37, "gamma": 93.64}, "sites": [["Cu", "2i", 0.0989, 0.5311, 0.4053], ["C", "2i", 0.0162, 0.5798, 0.8034], ["C", "2i", 0.0199, 0.1969, 0.4484], ["C", "2i", 0.0175, 0.0829, 0.5174], ["C", "2i", 0.0306, 0.7187, 0.9834], ["C", "2i", 0.0506, 0.8504, 0.1502], ["C", "2i", 0.1266, 0.0752, 0.8688], ["C", "2i", 0.1148, 0.6097, 0.9012], ["C", "2i", 0.1488, 0.2071, 0.0354], ["C", "2i", 0.169, 0.3492, 0.2151], ["C", "2i", 0.2567, 0.4128, 0.7361], ["C", "2i", 0.2518, 0.2416, 0.137], ["C", "2i", 0.2908, 0.5313, 0.9145], ["C", "2i", 0.3614, 0.4304, 0.8317], ["C", "2i", 0.3795, 0.7953, 0.406], ["C", "2i", 0.4295, 0.1721, 0.1622], ["C", "2i", 0.4242, 0.3259, 0.3346], ["C", "2i", 0.485, 0.7847, 0.7385], ["C", "2i", 0.4976, 0.043, 0.5477], ["O", "2i", 0.0197, 0.8547, 0.6435], ["O", "2i", 0.0721, 0.356, 0.4938], ["O", "2i", 0.32, 0.7094, 0.4671], ["O", "2i", 0.338, 0.7555, 0.3128], ["N", "2i", 0.0885, 0.4847, 0.7221], ["N", "2i", 0.1286, 0.7479, 0.0768], ["N", "2i", 0.2261, 0.1028, 0.9599], ["N", "2i", 0.2558, 0.3901, 0.3113], ["H", "2i", 0.0442, 0.1373, 0.5982], ["H", "2i", 0.1848, -0.0091, 0.8067], ["H", "2i", 0.1293, 0.8743, 0.2258], ["H", "2i", 0.3114, 0.3396, 0.6689], ["H", "2i", 0.3667, 0.5535, 0.9903], ["H", "2i", 0.3462, 0.8313, 0.7144], ["H", "2i", 0.4109, -0.009, 0.5979], ["H", "2i", 0.4961, 0.0867, 0.1036], ["H", "2i", 0.497, 0.3666, 0.8371], ["H", "2i", 0.4885, 0.36, 0.4131]], "relaxed_in": "r²SCAN+rVV10", "starting_structure": "a measured one from the Crystallography Open Database"}, "ground_state": {"method": "r²SCAN+rVV10", "program": "our DFT code", "energy_above_hull_meV_per_atom": 247, "magnetic_order": "antiferromagnetic"}, "notes_on_the_results": {"notes": ["The remaining notes are on the crystal's structure and ground state.", "The crystal's relaxation moved far from the starting structure."]}, "run_times": {"this_property": ["Our DFT code, r²SCAN+rVV10 single point with Bader charges (74 atoms, 64 k-points, spin-polarised): 6.7 min on 16 vCPUs (AMD EPYC)."]}}